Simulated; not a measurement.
{"title": "A matched pair for the selective deposition of Mn: Mn(iPr-amd)₂, with no inhibitor, on Ru(0001) and on SiO₂", "precursor": "Mn(iPr-amd)₂ [bis(N,N'-diisopropylacetamidinato)manganese]", "co-reactant": "H₂ [hydrogen]", "series": ["Selective deposition: each precursor, with no inhibitor, on two surfaces. The first is bare Ru(0001), and the second is amorphous SiO₂ with 4.1 OH per nm²"], "method": "Plane-wave PAW DFT, on periodic slabs. Learned potentials quenched any glass and proposed the poses and paths, and r²SCAN+rVV10 refined the lowest, so it gives the structures, bond lengths and charges. The other functionals' energies are single points on those structures, with hybrids only where the slab has a gap. A lower pose or path may exist, and only a few sorts of first reaction were searched.", "known_errors": "Such calculations failed our test of whether they predict a measured selectivity. A kinetic rule, which we fixed beforehand, turned their energies into a call of growth on one surface, on the other, or with no selectivity. It was right for 22 of 50 published cases (44%), where always saying “no selectivity” is right for 25. Of the 25 selective cases it got 6 and had 3 backwards, and it called 9 of the other 25 selective. Where all the functionals agreed it was right for 19 of 38. On 24 further cases it got 11, as does that same guess. This tests the slabs, the energies and that rule together, and says nothing of any one energy's accuracy. The simpler comparisons of rates that are given here weren't tested themselves, and neither they nor the methods' agreement should be read as a forecast of whether or where a film grows. Each surface is one small, ideal patch, which is taken to stay as it is. A rate is that of the most reactive site that was found, however scarce, so a face with few such sites can seem as reactive as one with many. Steps, grain boundaries, dirt, later reactions, the precursor's decomposition in the gas and the growth of nuclei are left out, so a ratio of first steps' rates isn't a film's selectivity. This method's transition states missed our check against measurements: r²SCAN+rVV10 put 18 of 19, mostly of small molecules on silicon and metals, lower against the gas than experiments do, and was off by 0.38 eV on average (76% of their mean size, or 3.7 decades in a rate at 250 °C), and rev-vdW-DF2 by 0.30 eV (59%). A second check judged r²SCAN+rVV10's mean errors by pass marks that we fixed beforehand. Its measurements are mostly of small molecules, and its desorptions mostly of weakly bound ones, near 200 K. The 55 free-energy barriers to desorption from metals were 22% off, mostly too high, which passes, but is no better than guessing one value for all (rev-vdW-DF2 was 30% off, mostly too low, and misses). Without Au and Ag r²SCAN+rVV10's error is 32%, which would miss. The 31 on bare oxides and graphite were 18% off, which passes (rev-vdW-DF2 was 29% off, and misses). The 20 prefactors of desorption were 1.5 decades off, mostly too high, which only just passes, but is no better than guessing one value for all. The 16 free-energy barriers to a first reaction on metals were 26% off, mostly too low, which misses (rev-vdW-DF2 was 26% off, mostly too low, and misses). The 14 free-energy barriers to a layer's decomposition on metals were 51% off, mostly too high, which misses, and is no better than guessing one value for all (rev-vdW-DF2 was 50% off, and misses). The worst was four times too high, in a perfect layer that left its fragments no free site, and 3 more layers gave no value. The 10 chances that a precursor reacts at a collision were 4.2 decades off, too high in 8, which misses, and is no better than guessing one value for all (rev-vdW-DF2 was 4.0 decades off, too high in 8, and misses). About half of those references are our estimates from the dose that saturates a face, whereas the calculation is for its best site. The 12 chances that H₂ or CH₄ reacts at a collision with a metal were 1.6 decades off, too high in 12, which passes (rev-vdW-DF2 was 1.0 decades off, too high in 10, and passes). The 43 full layers' densities were 27% off, which misses. On metals the outcome was right for 42 of 43 molecules that react on heating, and 18 of 27 that leave whole, which misses. Another 5 of its slowest cases hadn't ended. No rate was checked for a precursor of Mo, Ru or Hf, on a native oxide, or for any precursor on a layer. The SiO₂ slab isn't in its lowest form. The values here count from the slab as it was prepared, unless they say otherwise.", "definitions": "Energies are electronic ones, in eV, with no zero-point term. A binding energy, a top and a reaction energy count from the surface and the molecule apart, and are negative where they lie lower. A reaction's top is its highest saddle, or what stands in for one, and its products may lie higher still. Its barrier is that top above the whole molecule's bound state, as it's given. No barrier was searched between that state and the gas or a path's start, so the desorption barrier is taken as the binding's size. A reaction's values are those of the site where its path was followed, and its product may lie lower at another. A table of the fastest reaction's rates takes each method's own fastest at each temperature. A star marks what is bound to the surface, and ·H a molecule or ligand that has taken up a hydrogen.", "rates": {"about": "Rates are by transition-state theory, from each named method's energies on r²SCAN+rVV10's structures, with a value for each temperature. The spread is the range of the methods' logarithms. rev-vdW-DF2 and optB88-vdW are close kin, so their agreement shows little. Gases are ideal, with their translation, rigid rotation, symmetry number and spin. Calculated vibrations are r²SCAN+rVV10's harmonic ones, of the whole molecule and of the surface's light atoms that it engages. A small imaginary one counts as real, and any under 50 cm⁻¹ is raised to that. Estimated vibrations come from a rule of ours, which turns a gas's rigid motions into soft vibrations and is fitted to calculated ones, so their prefactors are only typical ones. On 919 calculated states, most of them outside that fit, it misses the free energy's thermal part by 12% on average (about 13-fold in a rate at 280 °C), and by far more with bulky ligands, so it's shifted to match a like calculated state where there is one. Every site is taken to cover 0.2 nm², to match the calculated one, to ignore its neighbours and to trap each molecule that strikes it while it's empty. Desorption follows from that by detailed balance. “At once” marks a constant over kT/h, about 10¹³ s⁻¹, where this theory fails and no spread is given. A reaction's rate is how fast an unreacted site is converted for good, if that were its only reaction. A product can fall back until its by-product leaves, or until a further step uses it up, which is assumed to take a second. Only the time that a site spends unreacted is counted, so a rate can exceed that step's. A reaction with no barrier, whose product lies below the bound molecule, is taken straight from the gas, with no wait as that molecule, so its rate is an upper limit. An H atom that splits off an arriving molecule on a metal is assumed not to return. The rate includes the wait for a molecule, so it can't exceed the collisions, and methods that all reach that limit may still differ on the barrier. Tunnelling, other conformers and a weakly bound molecule's free gliding are left out, so the spread isn't the whole error. These are single steps on an ideal face, and not rates of growth.", "celsius": [150, 250, 350], "pressures_Pa": {"precursor": 10, "co-reactant": 100}}, "surfaces": {"Ru(0001)": {"is": "bare Ru(0001)", "work_function_eV": {"r²SCAN+rVV10": 5.14}}, "SiO₂": {"is": "amorphous SiO₂ with 4.1 OH per nm²", "note": "This is one patch of 1.5 nm² of one glass, whose sites differ from each other and from other patches'. It has strained small rings, and hollows about 5 Å deep.", "slab's_band_edges_from_the_vacuum_eV": {"r²SCAN+rVV10": {"highest_filled": -8.15, "lowest_empty": -1.93}, "HSE06-D3(BJ)": {"highest_filled": -9.09, "lowest_empty": -1.75}}}}, "precursor_on_the_clean_surfaces": {"Ru(0001)": {"cell": "1.57 nm², 100 atoms before the gas, 3×3 k-points and 510 eV", "doubts": ["Some of these results are doubtful; see the notes after them."], "whole_molecule": {"held_by": "3 bonds between its Mn and the face's Ru, 5 bonds between its N and the face's Ru and 1 bond between its C and the face's Ru", "shortest_distances_Å": {"its Mn to the face's Ru": 2.44, "its N to the face's Ru": 2.1, "its C to the face's Ru": 2.16}, "its_most_stretched_bond": "Mn–N, by 55%", "bader_charge_of_the_bound_molecule_e": -0.5, "binding_energy_eV": {"r²SCAN+rVV10": -4.53, "rev-vdW-DF2": -4.06, "optB88-vdW": -4.02, "spread": "0.51 eV (11%)"}, "vibrations": "calculated", "desorption": {"log10_prefactor_per_second_at_250_C": 25.4, "log10_rate_constant_per_second": {"r²SCAN+rVV10": [-29.3, -18.8, -11.7], "rev-vdW-DF2": [-23.6, -14.2, -7.9], "optB88-vdW": [-23.2, -13.9, -7.6], "spread": [6.1, 4.9, 4.1]}}}, "fastest_reaction_by_r²SCAN+rVV10_at_250_C": {"equation": "Mn(iPr-amd)₂ → C₁₆H₃₃MnN₄* + H*, by C–H scission", "doubts": ["Some of these results are doubtful; see the notes after them."], "sort": "scission of one of its C–H bonds", "lengths_at_its_top_Å": {"C–H, parting": 1.32}, "bader_charge_of_the_gas's_atoms_at_its_end_e": -1.06, "barrier_eV": {"r²SCAN+rVV10": 0.37, "rev-vdW-DF2": 0.48, "optB88-vdW": 0.64, "spread": "0.27 eV (73%)"}, "top_eV": {"r²SCAN+rVV10": -4.16, "rev-vdW-DF2": -3.57, "optB88-vdW": -3.38, "spread": "0.78 eV (19%)"}, "reaction_energy_eV": {"r²SCAN+rVV10": -5.22, "rev-vdW-DF2": -4.54, "optB88-vdW": -4.36, "spread": "0.86 eV (16%)"}, "vibrations": "calculated", "log10_prefactor_per_second_at_250_C": 12.8, "notes_on_the_results": {"doubts": ["Its reaction energy is that of a lower form of the product, to which no way was calculated."]}}, "log10_rate_of_the_fastest_reaction_per_site_per_second": {"r²SCAN+rVV10": [4.1, 4.1, 4.1], "rev-vdW-DF2": [4.1, 4.1, 4.1], "optB88-vdW": [4.1, 4.1, 4.1], "spread": [0.0, 0.0, 0.0]}, "other_reactions": [{"equation": "Mn(iPr-amd)₂ → Mn(iPr-amd)* + iPr-amd*", "doubts": ["Some of these results are doubtful; see the notes after them."], "r²SCAN+rVV10": {"top_eV": -3.26, "reaction_energy_eV": -4.17}, "notes_on_the_results": {"doubts": ["At 250 °C its product mostly falls back.", "Its saddle is DFT's version of a proposed path's top, and wasn't joined to the reactants and the product, so a higher one may lie on the way.", "On its path the molecule comes near its periodic image, so the values include that contact."]}}], "notes_on_the_results": {"doubts": ["The bound molecule has a bond far longer than in the gas (Mn–N, by 55%), so it's only loosely called whole. Its binding, and the barriers that count from it, are those of a molecule that has already opened or partly come apart."]}}, "SiO₂": {"cell": "1.45 nm², 101 atoms before the gas, 1×1 k-points and 540 eV", "whole_molecule": {"held_by": "1 bond between its Mn and the face's O and 2 hydrogen bonds between its N and the face's H", "shortest_distances_Å": {"its Mn to the face's O": 2.21, "its N to the face's H": 1.55}, "its_most_stretched_bond": "Mn–N, by 10%", "bader_charge_of_the_bound_molecule_e": 0.22, "binding_energy_eV": {"r²SCAN+rVV10": -1.78, "rev-vdW-DF2": -1.53, "optB88-vdW": -2.07, "HSE06-D3(BJ)": -1.9, "ωB97M-V": -1.85, "spread": "0.54 eV (30%)"}, "vibrations": "calculated", "desorption": {"log10_prefactor_per_second_at_250_C": 21.6, "log10_rate_constant_per_second": {"r²SCAN+rVV10": [0.4, 4.5, 7.2], "rev-vdW-DF2": [3.5, 7.0, 9.3], "optB88-vdW": [-2.9, 1.8, 4.9], "HSE06-D3(BJ)": [-1.0, 3.4, 6.3], "ωB97M-V": [-0.3, 3.9, 6.7], "spread": [6.4, 5.2, 4.4]}}}, "fastest_reaction_by_r²SCAN+rVV10_at_250_C": {"equation": "O–H* + Mn(iPr-amd)₂ → O–Mn(iPr-amd)* + HiPr-amd", "doubts": ["Some of these results are doubtful; see the notes after them."], "sort": "exchange of its iPr-amd with the face's O–H", "reaction_energy_with_the_by_product_in_the_gas_eV": {"r²SCAN+rVV10": -0.43, "rev-vdW-DF2": -0.42, "optB88-vdW": -0.6, "HSE06-D3(BJ)": -0.51, "ωB97M-V": -0.45, "spread": "0.18 eV (42%)"}, "desorption_barrier_of_the_by_product_eV": {"r²SCAN+rVV10": 1.8, "rev-vdW-DF2": 1.67, "optB88-vdW": 1.99, "HSE06-D3(BJ)": 1.87, "ωB97M-V": 1.89, "spread": "0.32 eV (18%)"}, "vibrations": "calculated", "notes_on_the_results": {"doubts": ["No barrier was found on the path to its product, so its rate is an upper limit."]}}, "log10_rate_of_the_fastest_reaction_per_site_per_second": {"r²SCAN+rVV10": [4.1, 4.1, 4.1], "rev-vdW-DF2": [4.1, 4.1, 4.1], "optB88-vdW": [4.1, 4.1, 4.1], "HSE06-D3(BJ)": [4.1, 4.1, 4.1], "ωB97M-V": [4.1, 4.1, 4.1], "spread": [0.0, 0.0, 0.0]}}}, "co_reactant_on_the_clean_surface": {"Ru(0001)": {"cell": "1.01 nm², 64 atoms before the gas, 3×3 k-points and 510 eV", "doubts": ["Some of these results are doubtful; see the notes after them."], "whole_molecule": {"held_by": "2 bonds between its H and the face's Ru", "shortest_distances_Å": {"its H to the face's Ru": 1.7}, "its_most_stretched_bond": "H–H, by 28%", "bader_charge_of_the_bound_molecule_e": -0.07, "binding_energy_eV": {"r²SCAN+rVV10": -0.68, "rev-vdW-DF2": -0.51, "optB88-vdW": -0.43, "spread": "0.25 eV (37%)"}, "vibrations": "calculated", "desorption": {"log10_prefactor_per_second_at_250_C": 14.7, "log10_rate_constant_per_second": {"r²SCAN+rVV10": [7.1, 8.5, 9.5], "rev-vdW-DF2": [9.1, 10.2, 10.9], "optB88-vdW": [10.1, 11.0, 11.6], "spread": [3.0, 2.5, 2.1]}}}, "fastest_reaction_by_r²SCAN+rVV10_at_250_C": {"equation": "H₂ → H* + H*", "doubts": ["Some of these results are doubtful; see the notes after them."], "sort": "scission of its H–H bond", "lengths_at_its_top_Å": {"H–H, parting": 1.17}, "bader_charge_of_the_gas's_atoms_at_its_end_e": -0.56, "barrier_eV": {"r²SCAN+rVV10": 0.02, "rev-vdW-DF2": 0.03, "optB88-vdW": 0.04, "spread": "0.02 eV"}, "top_eV": {"r²SCAN+rVV10": -0.66, "rev-vdW-DF2": -0.48, "optB88-vdW": -0.38, "spread": "0.28 eV (42%)"}, "reaction_energy_eV": {"r²SCAN+rVV10": -1.38, "rev-vdW-DF2": -1.17, "optB88-vdW": -1.04, "spread": "0.34 eV (25%)"}, "vibrations": "calculated", "notes_on_the_results": {"doubts": ["By r²SCAN+rVV10 at 250 °C its H could return within a second, so its rate holds only if that H is carried off."]}}, "log10_rate_of_the_fastest_reaction_per_site_per_second": {"r²SCAN+rVV10": [6.3, 6.2, 6.2], "rev-vdW-DF2": [6.3, 6.2, 6.2], "optB88-vdW": [6.3, 6.2, 6.2], "spread": [0.0, 0.0, 0.0]}, "notes_on_the_results": {"doubts": ["The bound molecule has a bond far longer than in the gas (H–H, by 28%), so it's only loosely called whole."]}}}, "comparison": {"about": "These are calculated steps on ideal slabs, and no forecast of whether or where a film grows, even where the methods agree. A rule that we built on such steps called 22 of 50 published cases of selective deposition rightly (44%), where always saying “no selectivity” gets 25. What follows comes from the same states as the rates above. The precursor's uptake is how often an empty site gains it for at least a second. Where the bound molecule stays that long, every collision is assumed to count, less any that a calculated saddle before that state turns back. Otherwise it's the collisions times the chance of its likeliest reaction that leaves its central atom there. It has a range where a product can fall back or carry that atom off, or where the whole molecule, if it ignored its neighbours, would fill most sites but leaves within a second, as the further step that uses that state up takes a second or no time. Where r²SCAN+rVV10 has a by-product leave within that second, its calculated exit is the further step, and gives no range.", "log10_of_the_precursor's_uptake_on_Ru(0001)_over_that_on_SiO₂": {"r²SCAN+rVV10": [0.0, 0.0, 0.0], "rev-vdW-DF2": [0.0, 0.0, 0.0], "optB88-vdW": [0.0, 0.0, 0.0], "spread": [0.0, 0.0, 0.0]}, "at_250_C": "By r²SCAN+rVV10, on Ru(0001) the precursor binds by 4.5 eV and stays, and is assumed to be taken up at every collision, which is an upper limit, as any barrier on its way in is left out. On Ru(0001) its bound state already has a bond far longer than in the gas, and so is partly reacted. On SiO₂ the precursor is taken up by reacting (O–H* + Mn(iPr-amd)₂ → O–Mn(iPr-amd)* + HiPr-amd), at about 10^4 s⁻¹. On SiO₂ DFT didn't search for a barrier on the way to that path's start, so the rate may be too high. Its calculated uptake is within tenfold on the two by all 3 methods. It's over 1 s⁻¹ on both by all 3 methods."}}